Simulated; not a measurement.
{"formula": "BiCdS2Br", "space_group": "C2/m", "property": "point defect", "of": {"defect": "S on Br's site"}, "method": {"name": "HSE06 supercell at one k-point, with the atoms held where r²SCAN left them after a search in PBEsol, and corrected for its size", "program": "VASP 6.6.1, with our DFT code for the band gap and the permittivities, and pydefect 0.10.1 for the correction"}, "notes": ["Charges from +3 to −1 were calculated, in a supercell of 50 atoms whose images lie 9.7 Å apart. There, at one mean-value k-point, away from Γ, VASP relaxed 19 defect structures with PBEsol, and then, with r²SCAN, the best at each charge that the defect held. A relaxation stops, often at its first step in the second functional, once it is predicted to gain under 4 meV more in the first or 8 meV in the second, and that gain is counted. One that runs out of steps may have up to 50 meV left. The size correction (after Kumagai and Oba) uses a static permittivity of 15 to 53 by axis.", "In such a compound of Bi, HSE06's gap may be too wide as well as too narrow, and the levels' depths err with it.", "The remaining notes are on the crystal's structure and ground state.", "Without spin–orbit coupling, the gap in r²SCAN of a compound of Pb, Bi or Po can be far wider than the real one, as it is in PbTe and Bi₂Te₃.", "With spin–orbit coupling a gap in r²SCAN is usually too narrow, so it needn't be nearer the real one than the gap without."], "caution": "Some of these results are doubtful; see the notes after them.", "structure": {"cell": {"a": 13.073, "b": 4.03, "c": 9.656, "beta": 91.58}, "sites": [["Bi", "4i", 0.283, 0, 0.1941], ["Cd", "2a", 0, 0, 0], ["Cd", "2c", 0, 0, 0.5], ["S", "4i", 0.0812, 0, 0.7564], ["S", "4i", 0.3563, 0, 0.9464], ["Br", "4i", 0.3625, 0, 0.57]], "relaxed_in": "r²SCAN", "starting_structure": "a measured one from the Crystallography Open Database"}, "values": {"host_band_gap_eV": 2.58, "stable_charges": [3, -1], "transition_levels": [{"charges": "+3/-1", "above_valence_band_eV": 0.86, "below_conduction_band_eV": 1.72}]}, "ground_state": {"method": "r²SCAN", "program": "our DFT code", "energy_above_hull_meV_per_atom": 0, "magnetic_order": "none"}, "notes_on_the_results": {"notes": ["VASP then ran HSE06 on five of the defect's structures and on the perfect cell, with the atoms held. Those are the states that were stable in r²SCAN or might become so, and the hybrid hasn't tested any other charge. The valence-band top is the perfect cell's highest level, moved by r²SCAN's step from its k-point to the true top, and the gap of 2.6 eV is HSE06's by our DFT code. These values leave out spin–orbit coupling, which narrows the ground state's gap by 0.43 eV.", "As the Fermi level rises through the gap, the defect's charge goes from +3 to −1. (+3/−1) lies 0.86 eV above the valence-band top and 1.72 eV below the conduction-band bottom. It takes more than one electron at once (negative U), and there the charge +2 lies 1.65 eV higher by a hydrogen-like estimate, +1 lies 0.11 eV higher and 0 lies 0.50 eV higher.", "Counting from the valence-band top, the study from r²SCAN's energies, in the same gap, has (+3/−1) at 0.77 eV.", "At a charge of −1, it has 2 Cd at 2.59 Å and 1 Bi at 2.69 Å, where Br had 2 Cd at 2.80 Å, and lies 0.4 Å off the site, and one Bi atom has moved 0.7 Å towards the defect's site. At a charge of +3, it has 2 S at 2.07 Å, where Br had 2 Cd at 2.80 Å (of which 2 Cd are now 3.39 Å away), and lies 2.2 Å off the site, and one Bi atom has moved 1.0 Å off its site.", "At a charge of +3 it has moved so far that it is really an interstitial beside a vacancy. Only the nearest neighbours are listed, so longer bonds may be left out."], "on_the_method": {"known_error": "This sort of defect wasn't checked systematically, but donors' levels deeper than 0.1 eV were 0.3 eV from measured ones on average, and anion vacancies' 0.5 eV."}}, "run_times": {"this_property": ["Our DFT code, r²SCAN single point, 2 runs (10 atoms): 8 s (40 k-points) and 15 s (162 k-points) on 4 vCPUs (AMD EPYC).", "Our DFT code, HSE06 single point with band energies (10 atoms, 48 k-points, bands at 1 k-point): 42 s on 16 vCPUs (AMD EPYC).", "Our DFT code, r²SCAN single point with band energies (10 atoms, 96 k-points, bands at 4 k-points): 19 s on 4 vCPUs (Intel Xeon).", "Our DFT code, r²SCAN DFPT Γ-point phonons, permittivity and Born charges with their ground state (10 atoms, 60 k-points, further k-points of its own for the field's response): 53 s on 16 vCPUs (AMD EPYC).", "pydefect, finite-size charge corrections, 32 runs: 2 to 4 s each on 4 vCPUs, summing to 94 s.", "Its runs, timed or not, include those on the perfect crystal, and the semilocal search for the defect's structures."]}}